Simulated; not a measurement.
{"material": "amorphous Ti₅₀Hf₂₅La₂₅ oxide", "nominal_atomic_percent": {"Hf": 8.7, "La": 8.7, "O": 65.22, "Ti": 17.39}, "how_its_cells_were_made": "The learned potential PET-MAD-S 1.6 cooled 6 melts of about 100 atoms (starting temperature 3700 to 4400 K) at 82 to 96 K/ps, with its pressure corrected to DFT's, to 45% of their starting temperature, and then to 300 K in a few ps. VASP, in r²SCAN+rVV10 without spin, then relaxed each glass's atoms and volume at 0 K. Springs kept the hot anions from pairing. So fast a quench leaves more disorder than a real glass has, and the composition may really crystallise or unmix.", "cell": "Number 4 of 5. One cell's values scatter about the glass's.", "atoms_in_the_cell": {"Hf": 8, "La": 10, "O": 67, "Ti": 18}, "structure": {"method": "A learned potential's quench, last relaxed in r²SCAN+rVV10 by our DFT code.", "cubic_cell_side_angstrom": 10.893, "positions_angstrom": {"Hf": [[5.8, 3.08, 5.78], [4.98, 4.42, 8.65], [6.24, 5.25, 3.03], [0.99, 0.15, 4.69], [9.95, 1.02, 7.41], [7.69, 0.03, 5.44], [3.31, 2.63, 2.85], [6.53, 1.98, 2.61]], "La": [[4.69, 8.34, 7.45], [8.45, 8.58, 8.31], [8.9, 1.94, 10.75], [1.49, 2.9, 10.04], [6.05, 8.74, 3.39], [3.58, 6.43, 0.68], [9.62, 4.54, 7.9], [2.91, 5.51, 5.29], [2.91, 10.54, 1.41], [9.55, 2.88, 4.17]], "O": [[2.67, 0.7, 5.84], [1.48, 6.77, 6.97], [1.97, 7.07, 9.74], [0.61, 10.58, 7.05], [7.54, 1.31, 8.76], [10.88, 4.59, 3.57], [3.96, 5.94, 7.65], [7.6, 8.49, 10.61], [0.54, 5.11, 9.42], [2.48, 9.01, 7.81], [1.89, 1.12, 3.15], [5.13, 9.24, 1.31], [1.75, 10.69, 9.85], [5.44, 5.02, 5.03], [0.03, 8.52, 8.86], [7.22, 6.65, 4.3], [6.14, 1.16, 6.49], [6.83, 0.3, 3.65], [5.81, 9.76, 5.63], [4.72, 6.44, 2.67], [1.6, 9.16, 5.29], [8.7, 1.54, 2.29], [8.62, 1.91, 6.14], [5.1, 2.45, 9.24], [4.74, 1.86, 4.46], [8.16, 8.98, 4.7], [4.23, 10.84, 7.46], [9.71, 10.82, 9.31], [1.57, 4.26, 7.12], [6.66, 4.31, 7.26], [5.89, 5.28, 10.26], [9.74, 7.39, 3.0], [4.12, 3.34, 6.84], [0.41, 1.96, 5.85], [2.19, 1.82, 8.12], [7.52, 4.2, 1.67], [4.74, 7.91, 9.89], [6.63, 1.88, 0.59], [3.99, 7.66, 5.08], [8.8, 5.58, 5.85], [2.53, 8.34, 2.03], [8.81, 10.32, 6.92], [2.58, 3.33, 4.65], [3.8, 10.06, 3.9], [6.34, 9.76, 8.65], [4.87, 0.08, 10.26], [7.16, 6.8, 1.73], [10.79, 3.36, 0.93], [10.61, 0.25, 0.85], [8.42, 9.54, 2.02], [3.21, 4.6, 9.68], [6.8, 7.19, 7.12], [7.15, 3.31, 4.15], [1.49, 7.02, 3.82], [4.71, 1.11, 2.03], [0.46, 9.68, 2.95], [9.84, 0.36, 4.3], [8.34, 4.08, 9.87], [10.08, 7.96, 6.17], [10.58, 8.45, 0.5], [5.08, 3.62, 2.49], [9.27, 6.24, 0.41], [0.89, 6.35, 1.12], [3.09, 2.07, 0.63], [2.42, 4.29, 2.0], [10.33, 2.46, 8.75], [9.44, 6.55, 8.89]], "Ti": [[4.51, 0.25, 5.44], [9.67, 10.75, 2.43], [0.63, 4.65, 1.94], [0.79, 8.46, 7.03], [2.39, 10.86, 7.88], [2.78, 8.46, 4.07], [7.62, 5.18, 0.16], [8.57, 7.8, 1.19], [10.84, 6.83, 10.09], [9.04, 7.43, 4.73], [5.8, 9.16, 10.52], [0.09, 10.0, 10.23], [2.17, 5.8, 8.5], [2.16, 2.69, 6.42], [6.98, 5.81, 6.05], [0.63, 7.82, 2.37], [4.88, 1.73, 0.09], [5.95, 0.73, 8.45]]}}, "density": {"method": "The volume that VASP's r²SCAN+rVV10 gave after the learned potential's quench.", "known_error": "It was 4% from the measured density (root mean square) in 45 oxide glasses and dense films.", "g_per_cm3": 6.1}, "thermal_conductivity": {"method": "Calculated by the harmonic theory of Allen and Feldman, in r²SCAN+rVV10 without spin, by our plane-wave PAW DFT code. That relaxed the cell's atoms again at its volume, to 0.003 eV/Å, and found its force constants by perturbation theory, at 500 eV and Γ. They were interpolated to 4×4×4 wavevectors, with the long-ranged forces of the Born charges. A mode's diffusivity sums its couplings to the others by the heat flux, and we gave that sum's delta function a Gaussian's standard deviation of 1.1 meV, which is four spacings of the lower half of the modes. The modes have Bose–Einstein statistics, and the structure is frozen at every temperature. Anharmonicity, the long free paths of sound waves, any electrons' heat and a film's interfaces are left out.", "known_error": "It usually reads low, and it failed its check on films. For about 55 bulk oxide glasses at room temperature, it gave a median 0.8 of the measured value, and 0.65 to 1.1 for eight in ten. About a quarter of those were measured as diffusivities, which we multiplied by our own heat capacities. For 19 oxide and nitride films the median was 0.8 too, but that range was 0.5 to 1.6, and it predicted the changes between one laboratory's films no better than assuming none. In–Zn and In–Ga–Zn oxides read 0.45 to 0.75, and no oxide of Hf or Zr could be checked. Other temperatures are nearly unchecked, and the cold values can be much lower still, as Si₃N₄'s was at 100 K.", "at_300_k_w_per_m_k": 0.856, "along_x_y_and_z_at_300_k_w_per_m_k": [0.835, 0.863, 0.871], "by_temperature_w_per_m_k": {"100 K": 0.383, "150 K": 0.556, "200 K": 0.689, "250 K": 0.786, "300 K": 0.856, "400 K": 0.944, "500 K": 0.994, "600 K": 1.02}}, "dielectric_response": {"method": "Perturbation theory in r²SCAN+rVV10 by our DFT code, on a shifted 2×2×2 mesh, with the ions' part from the harmonic modes at Γ. One soft mode can dominate that part in a cell.", "known_error": "These weren't themselves checked against measurements. In 356 oxide cells both constants were a median 2% above those of a method in VASP, whose static constant erred by about 25% against measured oxides. That one was 1.6 to 1.8 times too high for five of nine films with much La or Zr, and only 0.4 to 0.6 of the four highest measured constants, those of Nb₂O₅, SrTa₂O₆, LaLuO₃ and a bismuth borate.", "electronic_dielectric_constant": 4.84, "static_dielectric_constant": 26.0, "mean_born_charges_e": {"Hf": 5.24, "La": 4.43, "O": -2.55, "Ti": 4.72}}, "notes_on_the_results": {"remarks": ["One melt gave no quench. The run was lost."]}, "run_times": ["r²SCAN+rVV10 relaxation, perturbation theory with a field and Allen–Feldman sums in our DFT code (103 atoms): 692 s on 16 vCPUs (AMD EPYC)."]}